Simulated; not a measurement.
{"formula": "Ca2Ge", "space_group": "Fm-3m", "property": "point defect", "of": {"defect": "Ca vacancy"}, "method": {"name": "r²SCAN supercell at one k-point, searched from several starting structures in PBEsol, corrected for its size, and set against HSE06's band edges", "program": "VASP 6.6.1, with our DFT code for the band edges and the permittivity, and pydefect 0.10.1 for the correction"}, "caution": "Some of these results are doubtful; see the notes after them.", "structure": {"cell": {"a": 7.172}, "sites": [["Ca", "8c", 0.25, 0.25, 0.25], ["Ge", "4a", 0, 0, 0]], "relaxed_in": "r²SCAN", "starting_structure": "a calculated one from the Materials Project"}, "values": {"host_band_gap_eV": 1.03, "stable_charges": [3, 2, -1, -2], "further_charges_may_be_stable": true, "transition_levels": [{"charges": "+3/+2", "above_valence_band_eV": 0.2, "below_conduction_band_eV": 0.83}, {"charges": "+2/-1", "above_valence_band_eV": 0.38, "below_conduction_band_eV": 0.65}, {"charges": "-1/-2", "above_valence_band_eV": 0.47, "below_conduction_band_eV": 0.56}], "formation_energy_with_fermi_level_at_valence_band_top_eV": {"+4": 2.5, "+3": 1.81, "+2": 2.01, "+1": 2.81, "0": 2.8, "-1": 3.15, "-2": 3.62}, "formation_energy_with_fermi_level_in_mid_gap_eV": 2.59, "growth_for_these_energies": {"favours_the_defect": "most", "chemical_potentials_from_elements_at_0_K_eV": {"Ca": -0.66}, "in_equilibrium_with": ["solid CaGe from the Materials Project"]}, "opposite_growth": {"chemical_potentials_from_elements_at_0_K_eV": {"Ca": 0.0}, "in_equilibrium_with": ["elemental Ca"], "adds_to_formation_energy_eV": 0.66}, "unpaired_electrons": {"+3": 1, "+2": 0, "-1": 1, "-2": 0}}, "ground_state": {"method": "r²SCAN", "program": "our DFT code", "energy_above_hull_meV_per_atom": 0, "magnetic_order": "none"}, "notes_on_the_results": {"notes": ["Charges from +4 to −2 were calculated, in a supercell of 48 atoms whose images lie 12.4 Å apart. There, at one mean-value k-point, away from Γ, VASP relaxed 27 defect structures with PBEsol, and then, with r²SCAN, the best at each charge that the defect held. A relaxation stops, often at its first step in the second functional, once it is predicted to gain under 4 meV more in the first or 8 meV in the second, and that gain is counted. One that runs out of steps may have up to 50 meV left. The size correction (after Kumagai and Oba) uses a static permittivity of 15.9.", "Aligned by the mean electrostatic potential, HSE06's valence-band top lies 0.20 eV below r²SCAN's, and its conduction-band bottom 0.02 eV above r²SCAN's, whose gap is 0.81 eV with the supercell's settings. Unless it is said below, a deep level stays put while those edges move, so its depth changes by that edge's shift.", "The level (+2/−1) takes more than one electron at once (negative U), and there the charge +1 lies 0.42 eV higher and 0 lies 0.03 eV higher. At a charge of −1 the hole has a wide orbital made of the band's own states, so that hole's energy is counted from the valence-band top, and moves with it from r²SCAN to HSE06.", "At a charge of −2, its 4 nearest Ge (at first 3.11 Å away) move about 0.2 Å outwards, and its 6 nearest Ca (at first 3.59 Å away) move about 0.3 Å inwards. At a charge of −1, with one unpaired electron and 62% of the atoms' spin on six Ge, its 4 nearest Ge (at first 3.11 Å away) move about 0.2 Å outwards, and its 6 nearest Ca (at first 3.59 Å away) move about 0.3 Å inwards. At a charge of +2, one Ge atom nearby moves 3.3 Å, into the empty site, and then has 3 Ge at 2.84 to 2.87 Å and 6 Ca at 3.31 to 3.46 Å. At a charge of +3, with one unpaired electron, one Ge atom nearby moves 3.3 Å, into the empty site, and then has 3 Ge at 2.87 Å and 6 Ca at 3.41 to 3.46 Å.", "The following capture's numbers are only for information, and aren't settled, since a carrier has a wide orbital, which so small a cell confines. At a charge of −1 the defect can capture an electron from the conduction-band bottom, which frees 0.56 eV. The atoms then move, by 0.6 amu^½ Å in mass-weighted distance, and give 0.07 eV to phonons, so the emission peaks at 0.49 eV. Of that relaxation, 0.06 eV is the correction for the cell's size, mostly for the ions' polarisation beyond it. The motion and its forces are only those within the cell. They relax too little within the cell for the phonons' energy to be told from noise, but by a classical estimate the band is 0.14 eV wide at half its height at 300 K. As it came, that energy is 25 meV, for a Huang–Rhys factor of 2.9, which is only for information. The two states' parabolas cross 0.82 eV up, which is the classical barrier to capture without light. Any error in HSE06's gap passes into these energies.", "At a charge of 0 or above, the vacancy's holes can bond the anions around it in many ways. So further starting structures brought those anions together, or moved one towards the empty site. The most promising new structures, if any, were also relaxed in r²SCAN, and count where it finds them clearly lower. A still lower one isn't ruled out. That near the valence-band top, and at so high a charge, (+3/+2) may not lie in the gap at all, given the error of the correction for the cell's size.", "Where this defect's charge is +4, +3, +2 or +1, an atom has left its site, or a carrier lies some way off, so the defect has no clear centre. The size correction's point charge is then put at whichever of several places, among the defect's parts, makes the correction largest. One point charge describes so extended a defect only roughly, so those energies and their levels are less sure.", "At a charge of +4, where it isn't stable, the last carriers may be the band's own, which only so small a cell holds near the defect. At a charge of +2 and +3 it has in effect become Ge on Ca's site beside a vacancy of Ge. No barrier to that change was calculated, so a plain vacancy may persist, with other levels. Only the nearest neighbours are listed, so longer bonds may be left out.", "The remaining notes are on the crystal's structure and ground state.", "At its size, the gap in r²SCAN is typically 20 to 40% too narrow, by our tests, and can be under half the real one."], "on_the_method": {"known_error": "This sort of defect wasn't checked systematically, but donors' levels deeper than 0.1 eV were 0.4 eV from measured ones on average, and anion vacancies' 0.6 eV; formation energies were 0.5 eV off for Schottky and Frenkel pairs, nearly all in halides, and a like calculation of neutral oxygen vacancies was 0.8 eV off."}}, "run_times": {"this_property": ["Our DFT code, r²SCAN single point (3 atoms, 5×5×5 k-mesh): 4 s on 4 vCPUs (Intel Xeon).", "Our DFT code, HSE06 single point with band energies (3 atoms, 6×6×6 k-mesh, bands at 2 k-points): 12 s on 16 vCPUs (Intel Xeon).", "Our DFT code, r²SCAN single point with band energies (3 atoms, 6×6×6 k-mesh, bands at 4 k-points): 5 s on 4 vCPUs (Intel Xeon).", "Our DFT code, r²SCAN DFPT Γ-point phonons, permittivity and Born charges with their ground state (3 atoms, 6×6×6 k-mesh, further k-points of its own for the field's response): 25 s on 4 vCPUs (Intel Xeon).", "pydefect, finite-size charge corrections, 32 runs: 1 to 3 s each on 4 vCPUs, summing to 70 s.", "Its runs, timed or not, include those on the perfect crystal, and any on an element, but not those behind its hull of competing phases."]}}